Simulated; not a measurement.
{"formula": "RbNdSe2", "space_group": "R-3m", "property": "lattice thermal conductivity", "of": {"temperature_K": 300}, "method": {"name": "the phonons' Boltzmann equation with three-phonon, four-phonon and isotope scattering, and wave-like tunnelling between branches, on forces from r²SCAN+rVV10", "program": "Our DFT code, phono3py 4.13 and FourPhonon 1.3, with our own scripts for the force constants", "known_error": "In our test of r²SCAN near 300 K on 44 crystals that are bonded in three dimensions, it lay typically 13% above single crystals' measured values and 50% above polycrystals', and one in ten was off by a factor of 2."}, "notes": ["The conductivity is a mean over directions, for the perfect lattice as it is at 0 K, whether or not that survives to this temperature.", "The force constants were fitted to the forces in 108 randomly displaced supercells, with Born charges found by perturbation theory in our DFT code with r²SCAN.", "The strongest bonds set the cubic forces' share, which says little of a loosely held atom.", "The carriers' medians are weighted by the heat that each mode carries, and that of the free path needn't be the product of the other two. These medians follow whichever modes still carry the heat, so more scattering can raise them.", "Branches are counted from the lowest at each wavevector.", "The phonons' mesh has 3,969 wavevectors, and a listed mode's share of the heat is that of all its equivalent wavevectors together. The modes nearest Γ also stand for the longer waves that the mesh misses, so their shares, and those of the lowest frequencies, depend on the mesh.", "Tunnelling between branches is in the conductivity, and is left out of the shares of the heat and of the medians.", "The grains' walls are taken to scatter every phonon. The values by axis within one grain include tunnelling.", "The 4f levels of Nd, which scatter phonons and hold heat in a real crystal, are left out.", "Wavevectors q are in the reciprocal axes of the conventional cell.", "Our tests of these vibrations against measurement had no crystal with a partly filled 4f shell in the core.", "The remaining notes are on the crystal's structure and ground state.", "Nd is calculated as trivalent, with its 4f electrons held in the core, so their moment and levels are left out. Its PAW file is pslibrary's, regenerated with an added f projector that was set by agreement with VASP.", "The gap in r²SCAN+rVV10 is usually too narrow, but the 4f levels that are left out, above all Pr's and Tb's, can really lie inside a wide gap, and make the real one narrower still."], "caution": "Some of these results are doubtful; see the notes after them.", "structure": {"cell": {"a": 4.335, "c": 23.738}, "sites": [["Rb", "3a", 0, 0, 0], ["Nd", "3b", 0, 0, 0.5], ["Se", "6c", 0, 0, 0.2346]], "relaxed_in": "r²SCAN+rVV10", "starting_structure": "a measured one from the Crystallography Open Database"}, "values": {"conductivity_W_per_m_K": 3.2, "conductivity_by_axis_W_per_m_K": {"a": 3.8, "b": 3.8, "c": 2.1}, "isotopically_pure_conductivity_W_per_m_K": 3.3, "conductivity_in_100_nm_grains_W_per_m_K": 2.5, "conductivity_by_axis_within_one_100_nm_grain_W_per_m_K": {"a": 3.0, "b": 3.0, "c": 1.5}, "frequency_below_which_heat_is_carried_in_100_nm_grains_cm-1": {"50%": 58, "90%": 136}, "percent_of_heat_by_the_lowest_three_branches_in_100_nm_grains": 71, "lattice_thermal_diffusivity_mm2_per_s": 2.6, "isochoric_heat_capacity_MJ_per_m3_K": 1.25, "heat_carriers": {"median_free_path_nm": 17, "median_speed_km_per_s": 1.7, "median_lifetime_ps": 9.8, "percent_of_heat_capacity_that_carries_half_the_heat": 5.4}, "frequency_below_which_heat_is_carried_cm-1": {"50%": 53, "90%": 107}, "percent_of_heat_by_frequency_cm-1": {"0 to 20": 15, "20 to 40": 17, "40 to 60": 28, "60 to 80": 19, "80 to 100": 8, "100 to 120": 3, "120 to 140": 2, "140 to 160": 4, "over 160": 3}, "percent_of_heat_by_branch": {"1": 29, "2": 26, "3": 21, "4": 3, "5": 8, "6": 3, "7 to 12": 9}, "modes_that_carry_the_most_heat": [{"branch": 1, "at": "q = (0, 1/21, 1/3)", "equivalent_wavevectors": 6, "frequency_cm-1": 13, "speed_km_per_s": 2.2, "lifetime_ps": 170, "percent_of_heat": 2.1}, {"branch": 3, "at": "q = (1/21, 0, 0)", "equivalent_wavevectors": 6, "frequency_cm-1": 17, "speed_km_per_s": 4.0, "lifetime_ps": 44, "percent_of_heat": 1.9}, {"branch": 2, "at": "q = (1/21, 0, 1/3)", "equivalent_wavevectors": 6, "frequency_cm-1": 13, "speed_km_per_s": 2.2, "lifetime_ps": 130, "percent_of_heat": 1.7}, {"branch": 2, "at": "q = (1/21, 0, 0)", "equivalent_wavevectors": 6, "frequency_cm-1": 10, "speed_km_per_s": 2.4, "lifetime_ps": 91, "percent_of_heat": 1.5}, {"branch": 3, "at": "q = (0, 0, 1/3)", "equivalent_wavevectors": 2, "frequency_cm-1": 16, "speed_km_per_s": 3.5, "lifetime_ps": 96, "percent_of_heat": 1.3}, {"branch": 1, "at": "q = (1/21, 0, 1/3)", "equivalent_wavevectors": 6, "frequency_cm-1": 12, "speed_km_per_s": 1.8, "lifetime_ps": 120, "percent_of_heat": 1.0}, {"branch": 2, "at": "q = (2/21, 0, 1/3)", "equivalent_wavevectors": 6, "frequency_cm-1": 18, "speed_km_per_s": 1.9, "lifetime_ps": 120, "percent_of_heat": 0.8}, {"branch": 1, "at": "q = (1/21, 0, 0)", "equivalent_wavevectors": 6, "frequency_cm-1": 9, "speed_km_per_s": 2.2, "lifetime_ps": 59, "percent_of_heat": 0.8}], "heat_capacity_weighted_anharmonic_linewidth_percent_of_frequency": 1.2, "cubic_forces_at_classical_thermal_displacements_percent_of_harmonic": 22, "four_phonon_percent_of_heat_carrying_phonons_scattering": 10, "tunnelling_percent_of_conductivity": 2}, "ground_state": {"method": "r²SCAN+rVV10", "program": "our DFT code", "energy_above_hull_meV_per_atom": 0, "magnetic_order_without_4f_moments": "none"}, "notes_on_the_results": {"notes": ["The conductivity would be 13% higher without four-phonon scattering, and 3% lower in the relaxation-time approximation.", "Our own correction for the longest sound waves, which phono3py's mesh samples poorly, gives 5% of the conductivity.", "By the fitted force constants, the lowest optical mode at Γ is 72 cm⁻¹, moving the atoms mostly perpendicular to c, with 74% of its kinetic energy on Rb and 23% on Nd; and the lowest mode of the waves that double the cell, at q = (0, 0, 3/2), is 35 cm⁻¹, moving the atoms mostly perpendicular to c, with 56% of its kinetic energy on Nd and 44% on Se. Under 40 cm⁻¹ the fit can be off by tens of cm⁻¹, and can hide a weak instability. A mode can be low because its atoms are heavy, so these shares needn't show which atom is held most loosely.", "A separate calculation of its harmonic spectrum, by frozen waves, found no imaginary mode at its own wavevectors."]}, "run_times": {"this_property": ["Drawing of randomly displaced supercells: 1 s on 4 vCPUs (AMD EPYC).", "Our DFT code, r²SCAN+rVV10 single point, 58 runs: from 10 s (32 atoms, 6 k-points) to 30 s (32 atoms, 18 k-points) on 16 vCPUs (AMD EPYC), summing to 13 min.", "Our DFT code, r²SCAN+rVV10 single point, 54 runs: from 11 s (16 atoms, 12 k-points) to 30 s (24 atoms, 9 k-points) on 4 vCPUs (AMD EPYC), summing to 19 min.", "Our DFT code, r²SCAN DFPT permittivity and Born charges with their ground state (4 atoms, 108 k-points, 256-point k-mesh for the field's response in a reduced basis, 400-point k-mesh for the sum of the electric susceptibility): 2.0 min on 4 vCPUs (AMD EPYC).", "phono3py and FourPhonon, phonon Boltzmann transport with three-phonon scattering and randomly sampled four-phonon processes, after a fit of force constants to given forces (4 atoms, 3,969 three-phonon q-points): 4.7 min on 16 vCPUs (AMD EPYC).", "Together these used 6.2 vCPU-hours."]}}